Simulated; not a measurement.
{"formula": "Ca4Ag2Sn", "space_group": "R-3m", "property": "Mössbauer parameters", "of": {"nucleus": "119Sn"}, "method": {"name": "r²SCAN", "program": "dft", "known_error": "In our tests its isomer shifts missed 27 measured ones by 0.12 mm/s on average, and its splittings were typically a quarter off, and too large for tin(II)."}, "notes": ["The parameters are for atoms at rest. Velocities are for the γ ray of 23.87 keV. The splitting has the sign of eQVzz, for the excited level's tabulated quadrupole moment Q of −132 mb (Stone, IAEA, INDC(NDS)-0833, 2021).", "The isomer shift is against CaSnO₃ or SnO₂, from the density at the nucleus by a straight line that is fitted to the measured shifts of 27 sites. How well it ranks similar crystals hasn't been tested.", "Spin–orbit coupling is left out, which can move the gradients at and beside Sn. In our tests it moved some heavy elements' by next to nothing, and Bi's in Bi₂Se₃ by over half."], "values": {"sites": {"Sn": {"isomer_shift_mm_per_s": 1.98, "quadrupole_splitting_mm_per_s": 0.05, "Vzz_1e21_V_per_m2": -0.63, "asymmetry": 0, "Vzz_axis": "along c (towards a neighbouring Ca)"}}}, "structure": {"cell": {"a": 5.24, "c": 25.544}, "sites": [["Ca", "6c", 0, 0, 0.1273], ["Ca", "6c", 0, 0, 0.3795], ["Ag", "6c", 0, 0, 0.2509], ["Sn", "3a", 0, 0, 0]], "relaxed_in": "r²SCAN", "starting_structure": "a calculated one from the Alexandria database"}, "ground_state": {"method": "r²SCAN", "program": "dft", "energy_above_hull_meV_per_atom": 105, "magnetic_order": "none"}, "notes_on_the_results": {"notes": ["At Sn, a coarser mesh of k-points changes the quadrupole splitting by 0.01 mm/s.", "By Löwdin's projections, Sn's valence shell holds 1.49 s and 3.58 p electrons, of which the p orbital along the axis of Vzz holds 1.20 electrons, and the two across it 1.19 each on average. These counts move charge from anions to cations, so they compare only between sites with like neighbours, and to about 0.03 electron. In our tests an imbalance of under 0.2 electron followed the gradient poorly. In a few test crystals an s electron was worth about +3.6 mm/s of shift, and a p electron −0.4."]}, "run_times": {"this_property": ["r²SCAN single point with electric field gradients (7 atoms, 2,048 k-points): 11 s on 16 vCPUs (AMD EPYC).", "r²SCAN single point with electric field gradients (7 atoms, 864 k-points): 15 s on 4 vCPUs (AMD EPYC).", "r²SCAN single point (7 atoms, 500 k-points): 16 s on 4 vCPUs (AMD EPYC).", "Together these used 5.0 vCPU-minutes."]}}